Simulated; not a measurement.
{"formula": "V2RhPd3", "space_group": "Pmm2", "property": "altermagnetism and spin splitting", "method": {"name": "r²SCAN", "program": "dft", "known_error": "Its classing of a given order agreed with a second analysis for all 137 antiferromagnets in our tests, so it is as sure as the calculated order and structure."}, "notes": ["In the calculated order, spins are opposed in all of the V1–V1 pairs at 2.74 Å and in none of the V2–V2 pairs at 2.74 Å. An element's sites are numbered as they come in the structure. The real crystal's pattern can be another.", "The remaining notes are on the crystal's structure and ground state.", "r²SCAN can give a metal moments that are too large, or that the real one lacks, and can choose the wrong order."], "values": {"is_altermagnet": false, "largest_spin_moment_within_a_sphere_μB": 1.45}, "structure": {"cell": {"a": 2.745, "b": 3.706, "c": 8.36}, "sites": [["V", "1a", 0, 0, 0], ["V", "1d", 0.5, 0.5, 0.486], ["Rh", "1a", 0, 0, 0.3397], ["Pd", "1a", 0, 0, 0.6595], ["Pd", "1d", 0.5, 0.5, 0.1614], ["Pd", "1d", 0.5, 0.5, 0.8368]], "relaxed_in": "r²SCAN", "starting_structure": "a calculated one from the Open Quantum Materials Database"}, "ground_state": {"method": "r²SCAN", "program": "dft", "energy_above_hull_meV_per_atom": 43, "magnetic_order": "antiferromagnetic"}, "notes_on_the_results": {"notes": ["It isn't an altermagnet, since a translation takes one spin's atoms to the other's, which makes the two spins' bands the same at every k-point. None of the orders that were searched is one."]}}